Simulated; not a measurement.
{"formula": "SrY2Ag2Al7", "space_group": "R-3m", "property": "electric field gradients and quadrupole couplings", "method": {"name": "r²SCAN", "program": "dft", "known_error": "In our tests on 74 crystals, 83 quadrupole couplings of various elements lay typically 10% from the measured ones, and within 25% four times in five, though small ones can be far off."}, "notes": ["The gradients are for atoms at rest. Vzz is the tensor's principal value of largest size. A coupling is the size of eQVzz/h, for the isotope's tabulated quadrupole moment Q (Stone, IAEA, INDC(NDS)-0833, 2021). A site's number counts its element's sites in the structure's order."], "caution": "Some of these results are doubtful; see the notes after them.", "values": {"sites": {"Sr": {"Vzz_1e21_V_per_m2": 3.35, "asymmetry": 0.0, "isotope": "87Sr", "quadrupole_coupling_size_MHz": 24.7, "highest_NQR_line_MHz": 4.12}, "Y": {"Vzz_1e21_V_per_m2": 2.44, "asymmetry": 0.0}, "Ag": {"Vzz_1e21_V_per_m2": -3.91, "asymmetry": 0.0}, "Al1": {"Vzz_1e21_V_per_m2": 0.74, "asymmetry": 0.0, "Vzz_axis": "along c", "isotope": "27Al", "quadrupole_coupling_size_MHz": 2.64, "highest_NQR_line_MHz": 0.791}, "Al2": {"Vzz_1e21_V_per_m2": 1.09, "asymmetry": 0.13, "Vzz_axis": "at 67° to its shortest bond (to Ag)", "isotope": "27Al", "quadrupole_coupling_size_MHz": 3.86, "highest_NQR_line_MHz": 1.15}}}, "structure": {"cell": {"a": 5.612, "c": 26.52}, "sites": [["Sr", "3a", 0, 0, 0], ["Y", "6c", 0, 0, 0.143], ["Ag", "6c", 0, 0, 0.3358], ["Al", "3b", 0, 0, 0.5], ["Al", "18h", 0.1626, 0.8374, 0.2491]], "relaxed_in": "r²SCAN", "starting_structure": "a calculated one from the Open Quantum Materials Database"}, "ground_state": {"method": "r²SCAN", "program": "dft", "energy_above_hull_meV_per_atom": 0, "magnetic_order": "none"}, "notes_on_the_results": {"notes": ["By Löwdin's projections, Al1's p orbital along the axis of Vzz holds 0.67 electrons, and the two across it 0.80 each on average; Al2's p orbital along the axis of Vzz holds 0.69 electrons, and the two across it 0.86 each on average. These counts move charge from anions to cations, so they compare only between sites with like neighbours, and to about 0.03 electron. In our tests an imbalance of under 0.2 electron followed the gradient poorly.", "At Sr, Y and Ag, a coarser mesh of k-points may change the gradient by up to a quarter, or by 0.04 × 10²¹ V/m² where it is small."]}, "run_times": {"this_property": ["r²SCAN single point with electric field gradients (12 atoms, 864 k-points): 8 s on 16 vCPUs (AMD EPYC).", "r²SCAN single point with electric field gradients (12 atoms, 392 k-points): 15 s on 4 vCPUs (AMD EPYC).", "r²SCAN single point (12 atoms, 392 k-points): 20 s on 4 vCPUs (AMD EPYC).", "Together these used 4.5 vCPU-minutes."]}}